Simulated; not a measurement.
{"material": "Fd-3m C(100) on Fm-3m VN(100)", "what": "A dielectric film's permittivity, and the inverse capacitance of its ideal interface, calculated in r²SCAN+rVV10", "check_against_measurements": "The interface capacitance from this method failed its check against measurements, so it is only an ideal, abrupt interface's and shouldn't be taken for a real device's. On six measured capacitors it did worse than guessing, being about 60 m²/F too low for two of amorphous Al₂O₃, for which sapphire stood in, and from 7 too low to 9 too high for the others. The permittivities were far better than guessing, but also missed the bars that were set beforehand: the static one through a few crystals with soft modes, and the electronic one narrowly.", "cell": {"method": "Both lattices are from r²SCAN+rVV10 in VASP, and the electrode is strained to fit the film. This is the pair's smallest fit, whose faces needn't be those that would grow. The learned potential PET-MAD, with D3's dispersion, relaxed 32 placings and chose the endings and how the two lie. r²SCAN+rVV10 in our DFT code then relaxed the stack to 0.01 eV/Å, within any symmetry that it nearly had, and with the electrode's last 3 Å held where that potential left it. The DFT runs have no spin. It wasn't searched for unstable modes, and nothing tests whether the two would react.", "film": {"bulk_lattice_lengths_A": [3.559, 3.559, 3.559], "atoms": 130, "thickness_between_outer_atoms_A": 21.4, "plane_at_the_interface_before_relaxing": "5 C"}, "electrode": {"bulk_lattice_lengths_A": [4.099, 4.099, 4.099], "atoms": 40, "thickness_between_outer_atoms_A": 9.4, "plane_at_the_interface_before_relaxing": "4 V and 4 N", "strain_in_the_plane": "−2.9% and −2.9%"}, "shortest_distance_across": "1.38 Å, from the electrode's N to the film's C"}, "warnings": ["Hydrogen closes the film's outer face."], "definitions": "The permittivity is along the film's normal. For a film of thickness t, 1/C per area is t/(ε ε₀) plus this one interface's inverse capacitance, and a capacitor's other interface adds its own. t counts from where the film would begin if all its atoms had the density of its middle, and each Å by which that plane is moved into the film adds 11.29/ε m²/F. A negative value only means that the film acts thinner than t. The added oxide thickness is the same quantity in Å of SiO₂. The electrode's imperfect screening is included. A small part of that, the Fermi level's rise within its bands, was worked out from its levels outside the program. Here t counts from 0.78 Å above the electrode's highest atom. Our DFT code's own output counts t from the input's dielectric_boundary, midway between the two sides, and lacks that small part, so it prints another value.", "with_relaxed_ions": {"method": "r²SCAN+rVV10, on 5×5 k-points with 0.15 eV of Gaussian smearing. A charged sheet over the film draws in 3×10¹² electrons per cm², and the values come from a straight line through the potential's change in the film. The ions relax in its field, at 0 K, with the film free along its normal and in shear but clamped in its plane. Constant forces cancel those that the first relaxation left.", "program": "Our DFT code (PAW, 500 eV)", "known_error": "The permittivity was a median of 4% from measurements at room temperature, on 39 crystals, but four of the five measured above 30 came out 18 to 110% too high. The inverse capacitance failed its check, and in trials on about 40 stacks a thicker film, a tighter relaxation or an electrode's finer k-mesh moved it by up to 0.8 m²/F, but for one that then fell into another structure.", "warnings": ["Some of these results are doubtful; see the notes after them."], "errors_from_the_lines_bend_and_any_leak_alone": {"permittivity": 0.03, "inverse_capacitance_m2_per_F": 0.1}, "static_permittivity": 5.82, "inverse_interface_capacitance_m2_per_F": -1.5, "added_oxide_thickness_A": -0.5, "notes_on_the_results": {"warnings": ["The gate stack's results may be far off because 0.1% of the carriers leaked into the film. Try fewer carriers or a smaller smearing width. If the film atoms closest to the channel are conducting, move dielectric_boundary past them."]}}, "with_frozen_ions": {"method": "r²SCAN+rVV10, on 5×5 k-points with 0.15 eV of Gaussian smearing. A charged sheet over the film draws in 3×10¹² electrons per cm², and the values come from a straight line through the potential's change in the film. The ions are frozen.", "program": "Our DFT code (PAW, 500 eV)", "known_error": "The permittivity was 5% too high on average, against 36 measured crystals. This inverse capacitance wasn't compared with measurements. A k-mesh twice as fine moved it by up to 0.3 m²/F on ten electrodes. VASP repeated it within 0.5 on five of the six stacks that had a value in both codes.", "warnings": ["Some of these results are doubtful; see the notes after them."], "errors_from_the_lines_bend_and_any_leak_alone": {"permittivity": 0.03, "inverse_capacitance_m2_per_F": 0.1}, "electronic_permittivity": 5.82, "inverse_interface_capacitance_m2_per_F": -1.1, "added_oxide_thickness_A": -0.4, "notes_on_the_results": {"warnings": ["The gate stack's results may be far off because 0.1% of the carriers leaked into the film. Try fewer carriers or a smaller smearing width. If the film atoms closest to the channel are conducting, move dielectric_boundary past them."]}}, "bulk_crystal": {"method": "The dielectric response of the film's bulk crystal in r²SCAN+rVV10, along the film's normal, at 0 K and in a fixed cell", "program": "our DFT code", "known_error": "Against measurements, the electronic value was 5% too high on average (41 crystals). The static one was a median of 5% off (43), but up to 60% too high where a mode is soft, and over three times too high in rutile.", "pressure_at_this_lattice_GPa": -0.5, "static_permittivity": 5.79, "electronic_permittivity": 5.79}, "structure": {"about": "As relaxed above. The first 130 atoms are the film's.", "cell_in_the_plane_A": [[2.516, 5.033], [-5.033, 2.516]], "symbols": "C C C C C C C C C C C C C C C C C C C C C C C C H H C C C C C C C C C C C C C C C C C C C C C C C C H H C C C C C C C C C C C C C C C C C C C C C C C C H H C C C C C C C C C C C C C C C C C C C C C C C C H H C C C C C C C C C C C C C C C C C C C C C C C C H H V N V N V N V N V N V N V N V N V N V N V N V N V N V N V N V N V N V N V N V N", "positions_A": "-2.66 3.76 37.04; -2.51 2.50 36.20; -1.25 2.50 35.30; -1.26 3.76 34.41; -2.52 3.76 33.52; -2.52 2.50 32.63; -1.26 2.50 31.74; -1.26 3.76 30.85; -2.52 3.76 29.96; -2.52 2.50 29.07; -1.26 2.50 28.18; -1.26 3.76 27.29; -2.51 3.76 26.41; -2.51 2.50 25.52; -1.26 2.50 24.63; -1.26 3.76 23.74; -2.51 3.75 22.85; -2.51 2.50 21.96; -1.25 2.49 21.07; -1.25 3.75 20.19; -2.51 3.77 19.32; -2.52 2.50 18.48; -1.35 2.48 17.47; -1.67 3.74 16.66; -3.65 3.76 37.32; -2.28 3.76 38.07; -2.66 6.27 37.04; -2.51 5.01 36.20; -1.25 5.01 35.30; -1.26 6.27 34.41; -2.52 6.27 33.52; -2.52 5.01 32.63; -1.26 5.01 31.74; -1.26 6.27 30.85; -2.52 6.27 29.96; -2.52 5.01 29.07; -1.26 5.01 28.18; -1.26 6.27 27.29; -2.51 6.27 26.41; -2.51 5.01 25.52; -1.26 5.01 24.63; -1.26 6.27 23.74; -2.51 6.27 22.85; -2.51 5.01 21.96; -1.25 5.01 21.07; -1.26 6.28 20.19; -2.50 6.30 19.29; -2.49 5.06 18.43; -1.26 4.99 17.51; -0.90 6.25 16.71; 1.38 3.76 37.31; -2.28 6.27 38.07; -0.14 1.24 37.04; -5.02 2.50 36.20; -3.77 2.50 35.30; -3.77 3.76 34.41; 0.00 1.24 33.52; 0.00 -0.02 32.63; -3.77 2.50 31.74; -3.77 3.76 30.85; 0.00 1.24 29.96; 0.00 -0.02 29.07; -3.77 2.50 28.18; -3.77 3.76 27.30; 0.00 1.24 26.41; 0.00 -0.02 25.52; -3.77 2.50 24.63; -3.77 3.75 23.74; 0.00 1.24 22.85; 0.00 -0.02 21.96; -3.77 2.50 21.07; -3.77 3.77 20.18; 0.01 1.24 19.25; 0.01 0.01 18.35; -3.69 2.52 17.49; -3.32 3.80 16.65; -1.13 1.24 37.31; 0.24 1.24 38.07; -0.14 3.76 37.04; 0.01 2.50 36.20; -3.77 5.01 35.30; 1.26 3.76 34.41; 0.00 3.76 33.52; 0.00 2.50 32.63; -3.77 5.01 31.74; 1.26 3.76 30.85; 0.00 3.76 29.96; 0.00 2.50 29.07; 1.26 2.50 28.18; 1.26 3.76 27.30; 0.00 3.76 26.41; 0.00 2.50 25.52; 1.26 2.50 24.63; 1.26 3.75 23.74; 0.00 3.76 22.85; 0.00 2.50 21.96; 1.26 2.50 21.07; 1.26 3.75 20.17; 0.00 3.72 19.28; 0.00 2.48 18.32; -3.69 5.03 17.48; 1.36 3.78 16.66; -1.13 3.76 37.31; 0.24 3.76 38.07; -0.14 6.27 37.04; 0.01 5.01 36.20; 1.26 5.01 35.30; -1.26 1.24 34.41; -2.52 1.24 33.52; 0.00 5.01 32.63; 1.26 5.01 31.74; -1.26 1.24 30.85; 0.00 6.27 29.96; 0.00 5.01 29.07; 1.26 5.01 28.18; -1.26 1.24 27.30; 0.00 6.27 26.41; 0.00 5.01 25.52; 1.26 5.01 24.63; -1.26 1.24 23.74; 0.00 6.27 22.85; 0.00 5.02 21.96; 1.26 5.01 21.06; -1.25 1.23 20.17; -0.01 6.25 19.31; -0.02 4.95 18.43; 1.21 5.01 17.50; -1.75 1.20 16.70; -1.13 6.27 37.31; -2.28 1.24 38.07; 0.23 5.67 6.28; -0.39 1.27 6.00; -0.39 1.27 8.08; 0.24 5.67 8.25; 0.22 5.70 10.53; -0.40 1.27 10.26; -0.34 1.25 12.39; 0.28 5.66 12.55; 0.27 5.80 14.79; -0.34 1.20 14.47; -1.03 3.16 6.28; 0.87 3.79 6.00; 0.87 3.79 8.08; -1.02 3.16 8.25; -1.05 3.15 10.55; 0.86 3.79 10.30; 0.86 3.82 12.32; -1.01 3.17 12.54; -0.99 3.30 14.64; 0.83 3.75 15.39; -2.28 6.93 6.28; -2.91 2.53 6.00; -2.91 2.53 8.08; -2.28 6.93 8.25; -2.24 6.94 10.49; -2.90 2.53 10.23; -2.95 2.47 12.43; -2.31 6.93 12.52; -2.23 6.76 15.10; -2.89 2.54 14.45; -3.54 4.42 6.28; -1.65 5.05 6.00; -1.65 5.05 8.08; -3.53 4.42 8.25; -3.54 4.39 10.52; -1.65 5.05 10.24; -1.61 5.13 12.34; -3.51 4.45 12.49; -3.60 4.32 14.58; -1.66 5.12 14.40"}, "run_times": ["structure search with the learned potential PET-MAD and D3 (170 atoms): 551 s on 16 vCPUs (AMD EPYC).", "r²SCAN+rVV10 relaxation of the stack in our DFT code (170 atoms): 301 s on 32 vCPUs (AMD EPYC).", "r²SCAN+rVV10 gating of the stack with frozen ions in our DFT code (170 atoms): 579 s on 16 vCPUs (AMD EPYC).", "r²SCAN+rVV10 gating of the stack with relaxed ions in our DFT code (170 atoms): 897 s on 32 vCPUs (AMD EPYC).", "r²SCAN+rVV10 dielectric response of the bulk crystal in our DFT code (2 atoms): 11 s on 16 vCPUs (AMD EPYC)."]}